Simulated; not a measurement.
{"material": "amorphous SiO₂ on SiGe₃", "family": "amorphous insulators on silicon, germanium and other cubic channels", "design": {"channel": "SiGe3", "host": "Si", "guest": "Si", "share": 0.5, "nitrogen": 0}, "what": "band alignment of amorphous SiO₂ and SiGe₃(001), as the mean of 10 stacks", "method": "A stack is periodic, with two abrupt interfaces on SiGe₃(001), and has no native oxide, interlayer, hydrogen or fixed charge. The insulator has just enough extra anions to take the electrons of the faces' cut bonds. The channel is an unstrained, ordered cell of eight atoms, and not a random alloy. The insulator was melted and quenched between the faces by the learned potential PET-MAD, with every mass set to 25 u, under restraints that keep the channel whole, its back bonds free of anions, the anions apart and the film unpolarised. Then r²SCAN relaxed it for up to about eight steps at one k-point, with the channel's inner planes held, and lined up the two sides by the potentials at their atoms. The insulator's edges are medians over 6 cells of the glass alone, which PET-MAD quenched and r²SCAN relaxed. They are from PBE0 with 1/ε∞ of exact exchange, in one snapshot of PET-MAD's zero-point and 300 K vibrations. The channel's edges are HSE06's at r²SCAN's lattice, with the valence edge raised as spin–orbit coupling raises r²SCAN's. The code is our DFT code, but for the channel's lattice and spin–orbit shift and the glass's ε∞, which are VASP's. The optical permittivity is from r²SCAN in VASP.", "check_against_measurements": {"summary": "This method failed its check, against internal photoemission from one group on 12 channels and photoemission from seven groups on silicon. Between channels, a change in the insulator's conduction edge over the channel's valence edge was 0.68 eV off (root mean square), where 0.5 was allowed and predicting no change gives 0.70. A change of insulator was 0.69 eV off for electrons, against 0.64, and 0.87 for holes, against 0.92. Without silica, both were about twice as far off as predicting no change. Against internal photoemission, the conduction edges of insulators other than silica lay 0.5 eV too low on silicon, on average, and 0.5 eV too high on germanium. Barriers for holes were 0.7 eV too high on average, and Al₂O₃'s and HfO₂'s on silicon 0.9 to 2.3 eV too high. Nine of the alloy channels weren't compared, SiGe among them. The channel's gap, which the barrier for electrons subtracts, is unchecked, as are the density, the permittivity and the bonds.", "properties": {}}, "caveats": ["The potential feels no long-range field, and it sets where the ions near the interface end up, and so the interface's dipole. Melting eight pairs again in r²SCAN moved their mean barriers by up to 0.7 eV, and the standard errors leave that out.", "A stack has a gap if r²SCAN gives it over 0.3 eV at its one k-point. The others are averaged in, and the mean is unsound if they are the majority.", "By our own rule, a cell is partly crystallised if its cations' strongest Bragg peak is over half a perfect crystal's. Glassy ones have 0.15 to 0.4 of it, and some lie between.", "The hybrid's gaps of these glasses can miss those of real films by about 2 eV either way. Silica's is 9.9 eV against a measured 8.9 (Afanas'ev and Stesmans, 2000)."], "percent_of_stacks_with_a_gap": 80.0, "channel_gap_ev": 0.817, "values": {"electron_barrier_ev": 3.938, "hole_barrier_ev": 5.075, "insulator_gap_ev": 9.83, "density_g_cm3": 2.308, "optical_permittivity": 2.179}, "standard_errors_of_sampling": {"electron_barrier_ev": 0.246, "hole_barrier_ev": 0.234, "insulator_gap_ev": 0.192, "density_g_cm3": 0.033, "optical_permittivity": 0.02}, "standard_deviation_between_stacks_ev": 0.65, "with_the_glass_edges_from": {"r2scan": {"electron_barrier_ev": 2.735, "hole_barrier_ev": 2.587}, "hse06": {"electron_barrier_ev": 2.965, "hole_barrier_ev": 3.477}, "dielectric_dependent_pbe0_at_rest": {"electron_barrier_ev": 4.056, "hole_barrier_ev": 5.332}}, "partly_crystallised_but_counted_with_the_rest": {"stacks": "0 of 10", "cells_of_the_glass": "0 of 6"}, "definitions": "The barrier for holes is the channel's valence edge less the insulator's, and that for electrons is the insulator's conduction edge less the channel's. By our own rule, the glass's valence edge passes over one filled level for every 20 anions, which in oxides usually puts it 0.2 to 0.7 eV under the highest, and with nitrogen can put it further. Its conduction edge passes over up to as many empty levels that are spread over fewer than ten atoms.", "run_times": ["r²SCAN and HSE06 on the channel's crystal in our DFT code (8 atoms): 227 s on 16 vCPUs (AMD EPYC).", "melt, quench and vibrations of the glass with PET-MAD, 6 runs (117 atoms): 2,438 to 2,602 s each on 4 vCPUs (AMD EPYC).", "r²SCAN relaxation of the glass in our DFT code, 6 runs (117 atoms): 114 to 294 s each on 16 vCPUs (AMD EPYC, Intel Xeon).", "levels of the glass in our DFT code, once with HSE06 and twice with dielectric-dependent PBE0, 6 runs (117 atoms): 205 to 374 s each on 16 vCPUs (AMD EPYC, Intel Xeon).", "melt and quench of the insulator on the channel with PET-MAD, 10 runs (242 atoms): 993 to 1,383 s each on 16 vCPUs (AMD EPYC).", "r²SCAN relaxation of the stack in our DFT code, 10 runs (242 atoms): 190 to 1,127 s each on 16 vCPUs (AMD EPYC, Intel Xeon)."]}